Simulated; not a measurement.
{"formula": "LuCuS2", "space_group": "Pnma", "property": "Bader charges", "method": {"name": "r²SCAN, with Bader's analysis of the density", "program": "our DFT code", "known_error": "In our tests on over 100 crystals, our DFT code's and VASP's mean charges of an element differed by 0.01 e in the median, and by about 0.3 e at most, in perchlorates, where our DFT code's match a calculation with all the electrons."}, "notes": ["A Bader charge is not an oxidation state: in a salt it's usually smaller, and in an alloy it also counts how the atoms share the space.", "Our own script averages the atoms' charges, and gives any maximum of the density on a bond between two like atoms of a non-metal or metalloid to those atoms.", "The remaining notes are on the crystal's structure and ground state.", "r²SCAN puts Cu's and Ag's filled d levels too high, so such a compound's gap is typically 0.6 to 1.1 eV too narrow, and can close."], "structure": {"cell": {"a": 13.124, "b": 3.876, "c": 6.193}, "sites": [["Lu", "4c", 0.1342, 0.25, 0.0009], ["Cu", "4c", 0.4539, 0.25, 0.883], ["S", "4c", 0.2937, 0.25, 0.7375], ["S", "4c", 0.4599, 0.25, 0.2593]], "relaxed_in": "r²SCAN", "starting_structure": "a calculated one from the Materials Project"}, "values": {"mean_charges_e": {"Lu": 1.98, "Cu": 0.5, "S": -1.24}, "mean_basin_volumes_Å3": {"Lu": 13.6, "Cu": 13.2, "S": 26.0}}, "ground_state": {"method": "r²SCAN", "program": "our DFT code", "energy_above_hull_meV_per_atom": 0, "magnetic_order": "none"}, "notes_on_the_results": {"notes": ["The remaining notes are on the crystal's structure and ground state.", "The crystal's relaxation began in space group P2_12_12_1 with 16 atoms in the primitive cell, and ended within 0.03 Å of the higher symmetry of space group Pnma."]}, "run_times": {"this_property": ["Our DFT code, r²SCAN single point with Bader charges (16 atoms, 112 k-points): 58 s on 4 vCPUs (AMD EPYC)."]}}